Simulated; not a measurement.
{"material": "amorphous In₄₆Ga₃₇Sn₁₇ oxide", "nominal_atomic_percent": {"Ga": 14.31, "In": 17.79, "O": 61.32, "Sn": 6.58}, "how_its_cells_were_made": "The learned potential PET-MAD-S 1.6 cooled 6 melts of about 100 atoms (starting temperature 3100 to 3400 K) at 68 to 75 K/ps, with its pressure corrected to DFT's, to 45% of their starting temperature, and then to 300 K in a few ps. VASP, in r²SCAN+rVV10 without spin, then relaxed each glass's atoms and volume at 0 K. Springs kept the hot anions from pairing. So fast a quench leaves more disorder than a real glass has, and the composition may really crystallise or unmix.", "cell": "Number 6 of 6. One cell's values scatter about the glass's.", "atoms_in_the_cell": {"Ga": 15, "In": 17, "O": 60, "Sn": 6}, "structure": {"method": "A learned potential's quench, last relaxed in r²SCAN+rVV10 by our DFT code.", "cubic_cell_side_angstrom": 10.809, "positions_angstrom": {"Ga": [[1.43, 4.9, 5.08], [3.2, 0.36, 1.06], [0.84, 9.9, 10.1], [6.9, 10.06, 6.27], [4.0, 8.92, 2.97], [2.45, 1.4, 8.75], [7.97, 4.61, 1.75], [9.76, 9.89, 4.61], [8.39, 5.55, 9.82], [2.46, 4.27, 10.16], [10.3, 2.23, 4.42], [9.89, 6.91, 5.01], [2.74, 2.84, 3.1], [3.87, 8.63, 6.44], [6.19, 10.1, 1.45]], "In": [[5.64, 3.77, 8.73], [10.35, 3.16, 10.06], [4.24, 6.02, 4.08], [0.9, 9.3, 7.14], [3.38, 7.15, 0.22], [0.39, 7.01, 9.88], [7.9, 1.94, 7.07], [7.32, 1.36, 3.75], [7.43, 1.81, 10.79], [7.41, 4.5, 4.84], [6.9, 8.1, 4.09], [8.57, 9.64, 9.32], [10.16, 4.47, 7.12], [4.64, 2.44, 5.92], [6.33, 7.31, 7.95], [5.23, 0.25, 8.89], [6.55, 7.21, 0.37]], "O": [[5.71, 9.61, 3.33], [7.99, 10.24, 4.61], [7.17, 8.22, 6.18], [6.21, 3.67, 6.47], [9.54, 1.41, 0.08], [2.7, 10.25, 2.89], [8.88, 7.55, 3.58], [0.55, 6.29, 4.11], [3.55, 0.61, 10.03], [2.15, 6.02, 9.5], [7.8, 7.72, 9.38], [3.92, 7.2, 2.23], [0.76, 4.3, 0.56], [8.4, 3.87, 0.04], [4.65, 6.83, 6.94], [6.94, 5.37, 8.74], [6.78, 0.96, 1.81], [6.94, 3.41, 2.93], [6.31, 6.12, 4.2], [3.08, 1.94, 4.72], [1.53, 2.89, 9.32], [5.67, 2.98, 10.74], [9.41, 2.89, 8.17], [1.33, 0.36, 0.61], [0.03, 0.48, 5.25], [1.01, 5.66, 6.83], [10.37, 8.56, 5.72], [1.86, 8.46, 10.52], [3.63, 2.08, 1.7], [10.35, 9.71, 2.84], [1.04, 1.67, 3.11], [8.55, 2.62, 5.21], [6.63, 1.9, 8.71], [5.04, 7.45, 9.85], [6.8, 10.49, 10.29], [9.86, 9.62, 0.31], [9.39, 4.61, 2.9], [2.54, 10.08, 6.01], [3.2, 5.01, 5.64], [3.94, 1.6, 7.67], [4.41, 9.71, 1.09], [8.91, 5.62, 5.89], [10.52, 8.74, 8.82], [1.77, 4.36, 3.24], [6.31, 5.4, 1.37], [3.7, 4.34, 8.52], [3.95, 8.06, 4.68], [1.14, 0.1, 8.54], [3.59, 4.88, 0.64], [4.34, 3.97, 3.43], [8.6, 6.41, 0.72], [9.31, 1.55, 2.98], [6.25, 1.0, 5.65], [0.36, 3.43, 5.48], [8.17, 10.67, 7.53], [7.42, 8.66, 1.59], [5.28, 9.61, 7.35], [2.45, 7.95, 7.47], [10.06, 5.43, 9.11], [0.26, 7.04, 1.29]], "Sn": [[9.43, 8.17, 1.72], [1.94, 0.32, 4.48], [0.32, 5.28, 2.26], [2.93, 5.95, 7.52], [10.49, 0.6, 1.7], [5.05, 3.8, 1.59]]}}, "density": {"method": "The volume that VASP's r²SCAN+rVV10 gave after the learned potential's quench.", "known_error": "It was 4% from the measured density (root mean square) in 45 oxide glasses and dense films.", "g_per_cm3": 6.14}, "thermal_conductivity": {"method": "Calculated by the harmonic theory of Allen and Feldman, in r²SCAN+rVV10 without spin, by our plane-wave PAW DFT code. That relaxed the cell's atoms again at its volume, to 0.003 eV/Å, and found its force constants by perturbation theory, at 500 eV and Γ. They were interpolated to 4×4×4 wavevectors, with the long-ranged forces of the Born charges. A mode's diffusivity sums its couplings to the others by the heat flux, and we gave that sum's delta function a Gaussian's standard deviation of 1 meV, which is four spacings of the lower half of the modes. The modes have Bose–Einstein statistics, and the structure is frozen at every temperature. Anharmonicity, the long free paths of sound waves, any electrons' heat and a film's interfaces are left out.", "known_error": "It usually reads low, and it failed its check on films. For about 55 bulk oxide glasses at room temperature, it gave a median 0.8 of the measured value, and 0.65 to 1.1 for eight in ten. About a quarter of those were measured as diffusivities, which we multiplied by our own heat capacities. For 19 oxide and nitride films the median was 0.8 too, but that range was 0.5 to 1.6, and it predicted the changes between one laboratory's films no better than assuming none. In–Zn and In–Ga–Zn oxides read 0.45 to 0.75, and no oxide of Hf or Zr could be checked. Other temperatures are nearly unchecked, and the cold values can be much lower still, as Si₃N₄'s was at 100 K.", "at_300_k_w_per_m_k": 0.756, "along_x_y_and_z_at_300_k_w_per_m_k": [0.752, 0.717, 0.799], "by_temperature_w_per_m_k": {"100 K": 0.428, "150 K": 0.56, "200 K": 0.65, "250 K": 0.713, "300 K": 0.756, "400 K": 0.81, "500 K": 0.839, "600 K": 0.857}}, "dielectric_response": {"method": "Perturbation theory in r²SCAN+rVV10 by our DFT code, on a shifted 2×2×2 mesh, with the ions' part from the harmonic modes at Γ. One soft mode can dominate that part in a cell.", "known_error": "These weren't themselves checked against measurements. In 356 oxide cells both constants were a median 2% above those of a method in VASP, whose static constant erred by about 25% against measured oxides. That one was 1.6 to 1.8 times too high for five of nine films with much La or Zr, and only 0.4 to 0.6 of the four highest measured constants, those of Nb₂O₅, SrTa₂O₆, LaLuO₃ and a bismuth borate.", "electronic_dielectric_constant": 4.06, "static_dielectric_constant": 13.5, "mean_born_charges_e": {"Ga": 2.97, "In": 3.26, "O": -2.06, "Sn": 3.97}}, "run_times": ["r²SCAN+rVV10 relaxation, perturbation theory with a field and Allen–Feldman sums in our DFT code (98 atoms): 666 s on 16 vCPUs (AMD EPYC)."]}